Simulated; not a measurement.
{"formula": "BaCeCrN4", "space_group": "P2_1/m", "property": "electric field gradients and quadrupole couplings", "method": {"name": "r²SCAN", "program": "dft", "known_error": "In our tests on 74 crystals, 83 quadrupole couplings of various elements lay typically 10% from the measured ones, and within 25% four times in five, though small ones can be far off."}, "notes": ["The gradients are for atoms at rest. Vzz is the tensor's principal value of largest size. A coupling is the size of eQVzz/h, for the isotope's tabulated quadrupole moment Q (Stone, IAEA, INDC(NDS)-0833, 2021). A site's number counts its element's sites in the structure's order.", "Spin–orbit coupling is left out, which can move the gradients at and beside Ce. In our tests it moved some heavy elements' by next to nothing, and Bi's in Bi₂Se₃ by over half.", "The remaining notes are on the crystal's structure and ground state.", "The gap in r²SCAN is typically 20 to 30% too narrow, by our tests."], "caution": "Some of these results are doubtful; see the notes after them.", "values": {"sites": {"Ba": {"Vzz_1e21_V_per_m2": -7.76, "asymmetry": 0.81, "isotope": "137Ba", "quadrupole_coupling_size_MHz": 44.3, "highest_NQR_line_MHz": 24.4}, "Ce": {"Vzz_1e21_V_per_m2": 14.9, "asymmetry": 0.51}, "Cr": {"Vzz_1e21_V_per_m2": -4.1, "asymmetry": 0.06, "isotope": "53Cr", "quadrupole_coupling_size_MHz": 14.9, "highest_NQR_line_MHz": 7.45}, "N1": {"Vzz_1e21_V_per_m2": -2.03, "asymmetry": 0.59, "Vzz_axis": "towards a neighbouring Cr", "isotope": "14N", "quadrupole_coupling_size_MHz": 1.0, "highest_NQR_line_MHz": 0.901}, "N2": {"Vzz_1e21_V_per_m2": -1.12, "asymmetry": 0.04, "Vzz_axis": "towards a neighbouring Cr", "isotope": "14N", "quadrupole_coupling_size_MHz": 0.553, "highest_NQR_line_MHz": 0.42}, "N3": {"Vzz_1e21_V_per_m2": -1.16, "asymmetry": 0.52, "Vzz_axis": "at 16° to its shortest bond (to Cr)", "isotope": "14N", "quadrupole_coupling_size_MHz": 0.575, "highest_NQR_line_MHz": 0.507}}}, "structure": {"cell": {"a": 5.817, "b": 5.62, "c": 7.403, "beta": 107.29}, "sites": [["Ba", "2e", 0.2165, 0.25, 0.426], ["Ce", "2e", 0.2729, 0.25, 0.9479], ["Cr", "2e", 0.7318, 0.25, 0.828], ["N", "2e", 0.9212, 0.25, 0.0505], ["N", "2e", 0.9217, 0.25, 0.6867], ["N", "4f", 0.4589, 0.5091, 0.1999]], "relaxed_in": "r²SCAN", "starting_structure": "a calculated one from the Alexandria database"}, "ground_state": {"method": "r²SCAN", "program": "dft", "energy_above_hull_meV_per_atom": 8, "magnetic_order": "none"}, "notes_on_the_results": {"notes": ["By Löwdin's projections, N1's p orbital along the axis of Vzz holds 1.33 electrons, and the two across it 1.29 each on average; N2's p orbital along the axis of Vzz holds 1.34 electrons, and the two across it 1.34 each on average; N3's p orbital along the axis of Vzz holds 1.32 electrons, and the two across it 1.33 each on average. These counts move charge from anions to cations, so they compare only between sites with like neighbours, and to about 0.03 electron. In our tests an imbalance of under 0.2 electron followed the gradient poorly.", "Where the asymmetry is near 1, Vzz's sign and axis say little."]}, "run_times": {"this_property": ["r²SCAN single point with electric field gradients (14 atoms, 160 k-points): 81 s on 4 vCPUs (Intel Xeon).", "r²SCAN single point (14 atoms, 160 k-points): 92 s on 4 vCPUs (Intel Xeon).", "Together these used 12 vCPU-minutes."]}}